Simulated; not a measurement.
{"formula": "HgNbI6", "space_group": "C2/m", "property": "magnetic ground state among collinear orders", "method": {"name": "r²SCAN+rVV10", "program": "dft", "known_error": "On insulators without a U in our tests, it told rightly whether a magnet has a net moment or is an antiferromagnet in 124 of 135, missed measured ordered moments by 0.4 μB on average, and gave an order to 9 of 22 that really have none. Its competing phases and elements may have used any of our builds. Put on one zero, their energies agreed within 0.13 meV per atom in nine of ten, but about one magnetic run in fifty ended in another state."}, "notes": ["The moments are spins alone, and a site's is that within a sphere whose radius is about 0.4 of its atom's shortest bond. That holds only a third to three quarters of a 4d or 5d ion's spin.", "The values with spin–orbit coupling rest on a further run, with no atom moved and the spins started along c. All the others leave it out.", "Without a U, the gap in r²SCAN+rVV10 of a compound with moments on an open d shell can be several times too narrow."], "caution": "Some of these results are doubtful; see the notes after them.", "values": {"magnetic_order": "antiferromagnetic", "kind_of_order_is_decided_in_this_method": true, "net_moment_μB_per_formula_unit": 0.0, "site_moments_μB": {"Nb": [0.64, -0.64]}, "with_spin_orbit": {"sizes_of_spin_moments_μB": {"Nb": 0.64}}, "without_it_on_the_same_k_points": {"sizes_of_spin_moments_μB": {"Nb": 0.64}}, "list_of_orders": [{"order": "spins opposed in none of the Nb–Nb pairs at 7.12 Å, all at 7.32 Å and none at 7.36 Å", "energy_meV_per_magnetic_atom": -64}, {"order": "the ground state's order (spins opposed in half of the Nb–Nb pairs at 7.12 Å, none at 7.32 Å and all at 7.36 Å)", "energy_meV_per_magnetic_atom": -64}, {"order": "spins opposed in all of the Nb–Nb pairs at 7.12 Å, all at 7.32 Å and none at 7.36 Å", "energy_meV_per_magnetic_atom": -64}, {"order": "parallel spins", "energy_meV_per_magnetic_atom": 0}]}, "structure": {"cell": {"a": 7.383, "b": 12.142, "c": 7.338, "beta": 111.47}, "sites": [["Hg", "2a", 0, 0, 0], ["Nb", "2d", 0, 0.5, 0.5], ["I", "4i", 0.2731, 0, 0.7221], ["I", "8j", 0.2378, 0.3355, 0.7425]], "relaxed_in": "r²SCAN+rVV10", "starting_structure": "a calculated one from the Alexandria database"}, "ground_state": {"method": "r²SCAN+rVV10", "program": "dft", "energy_above_hull_meV_per_atom": 43}, "notes_on_the_results": {"notes": ["By their coarse meshes of k-points, the list's energies can be several meV off.", "Spins are opposed in half of the Nb–Nb pairs at 7.11 Å and in none at 7.34 Å. The spins form alternating (110) layers, 6.0 Å apart.", "This is the lowest state found from eight collinear starts. The list's distances and energies, per Nb, are from rougher runs with fewer k-points, on one structure close to the final one. With the two compared states relaxed and with the full k-points, this state lies 69 meV per Nb below parallel spins. The list leaves out further states, from +1.5 up."]}}